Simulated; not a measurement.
{"series": "Sn through sheets with one chalcogen vacancy in the upper face", "what_changes": "the sheet", "about": "These values are gathered from the members' own records, and the series may have further members that aren't given here. A pair of members is compared in the methods that have both. The methods disagree on it if two put it in opposite orders, each by more than any stated margin, and it's otherwise too close to tell if one is within that margin. Signs are counted likewise. A percentage is null where the mean size is within the margin. Agreement between methods doesn't show that they're right.", "quantities": [{"quantity": "the barrier for one neutral atom to pass through, from where it lands on the upper face (0 where it falls into the opening; a low one can hide a deep trap, as it leaves out the energy to get away), in eV", "methods_and_checks": ["Plane-wave PAW DFT in our DFT code, on a neutral, free-standing sheet. r²SCAN+rVV10 (in TaS₂ and NbS₂, rev-vdW-DF2) relaxed the minima and paths, which the learned potential PET-MAD-S 1.6 proposed, and the other functionals are single points at its structures. The barriers are unchecked, as we found no measured one for a metal's passage through a known opening. Against related measurements, mostly on supported sheets or bulk crystals, r²SCAN+rVV10 missed two of our marks. Taking a top under the free atom's energy plus 0.3 eV as passable, it gave 4 of 5 reported outcomes (3 of them inferred with DFT's help), but not the only one that was blocked, Au at bilayer silica. For K on graphene it gave a binding 46% (0.46 eV) stronger, and a height just over 7% lower, than those on graphite, against marks of 25% and 7%. It met our marks on 6 bond lengths in graphene's holes (1.2% off on average; 4 are EXAFS fits of N-doped carbon powders) and on adatoms' sites and magnetism (5 of 6 right, but not Co's site). The search can miss a lower path or minimum. A second one, with other random starts and twice the effort, moved 5 of 58 random cases' barriers by over 0.1 eV: one down by 0.4 eV (53%), and four up by 8 to 14%. Another learned potential led DFT to a barrier over 0.1 eV lower in 2 of 27 (by 4 to 5%), and to such a deeper minimum in 1 of 28 (by 7% of its binding). Cells about twice as large moved 10 barriers by 0.05 eV on average (1.5% of their mean, but 45% of the smallest), and their binding energies by up to 7%, though the cases that depend most on the k-mesh weren't among them. In 4 cases VASP, on the same structures, differed by up to 0.02 eV in the barrier (at most 8%) and up to 0.13 eV in the binding energy (29% of that one)."], "members": [{"member": "monolayer 1H-MoSe₂", "note": "In r²SCAN+rVV10 the cell's moment is 2 μB at the upper landing and 0 at the top, so the barrier assumes that the spin changes freely on the way.", "r²SCAN+rVV10": 5.84, "HSE06+rVV10": 6.09, "rev-vdW-DF2": 5.67, "RPBE": 5.62}, {"member": "monolayer 1H-MoS₂", "note": "In r²SCAN+rVV10 the cell's moment is 2 μB at the upper landing and 0 at the top, so the barrier assumes that the spin changes freely on the way.", "r²SCAN+rVV10": 7.13, "HSE06+rVV10": 6.92, "rev-vdW-DF2": 7.15, "RPBE": 7.17}, {"member": "monolayer 1H-MoTe₂", "note": "In r²SCAN+rVV10 the cell's moment is 2 μB at the upper landing and 0 at the top, so the barrier assumes that the spin changes freely on the way.", "r²SCAN+rVV10": 4.43, "HSE06+rVV10": 4.34, "rev-vdW-DF2": 4.29, "RPBE": 4.26}, {"member": "monolayer 1H-NbS₂", "rev-vdW-DF2": 4.15, "r²SCAN+rVV10": 4.27, "RPBE": 4.25}, {"member": "monolayer 1H-TaS₂", "rev-vdW-DF2": 4.66, "r²SCAN+rVV10": 4.72, "RPBE": 4.79}, {"member": "monolayer 1H-WSe₂", "note": "In r²SCAN+rVV10 the cell's moment is 2 μB at the upper landing and 0 at the top, so the barrier assumes that the spin changes freely on the way.", "r²SCAN+rVV10": 6.36, "HSE06+rVV10": 6.39, "rev-vdW-DF2": 6.24, "RPBE": 6.29}, {"member": "monolayer 1H-WS₂", "note": "In r²SCAN+rVV10 the cell's moment is 2 μB at the upper landing and 0 at the top, so the barrier assumes that the spin changes freely on the way.", "r²SCAN+rVV10": 8.17, "HSE06+rVV10": 8.16, "rev-vdW-DF2": 8.05, "RPBE": 8.12}, {"member": "monolayer 1T-HfSe₂", "note": "In r²SCAN+rVV10 the cell's moment is 2 μB at the upper landing and 0 at the top, so the barrier assumes that the spin changes freely on the way.", "r²SCAN+rVV10": 3.24, "HSE06+rVV10": 3.14, "rev-vdW-DF2": 2.98, "RPBE": 3.16}, {"member": "monolayer 1T-HfS₂", "note": "In r²SCAN+rVV10 the cell's moment is 2 μB at the upper landing and 0 at the top, so the barrier assumes that the spin changes freely on the way.", "r²SCAN+rVV10": 3.95, "HSE06+rVV10": 3.85, "rev-vdW-DF2": 3.83, "RPBE": 3.89}, {"member": "monolayer 1T-PtSe₂", "note": "On the way from below the atom meets a trap, out of which it has to climb about 1.6 eV in r²SCAN+rVV10, more than the barrier from that side. In r²SCAN+rVV10 the opening holds the atom 2.5 eV more tightly than the perfect sheet does, so getting away costs more than passing. The finer k-mesh moved r²SCAN+rVV10's binding energy from 3.79 to 4.07 eV, so it probably depends on the cell's size too.", "r²SCAN+rVV10": 1.79, "HSE06+rVV10": 1.83, "rev-vdW-DF2": 1.74, "RPBE": 1.79}, {"member": "monolayer 1T-SnS₂", "r²SCAN+rVV10": 2.41, "HSE06+rVV10": 2.35, "rev-vdW-DF2": 2.34, "RPBE": 2.46}, {"member": "monolayer 1T-TiS₂", "r²SCAN+rVV10": 3.28, "HSE06+rVV10": 2.93, "rev-vdW-DF2": 3.24, "RPBE": 3.19}, {"member": "monolayer 1T-ZrS₂", "note": "In r²SCAN+rVV10 the cell's moment is 2 μB at the upper landing and 0 at the top, so the barrier assumes that the spin changes freely on the way.", "r²SCAN+rVV10": 3.48, "HSE06+rVV10": 3.28, "rev-vdW-DF2": 3.19, "RPBE": 3.24}, {"member": "monolayer GaS", "note": "On the way from below the atom meets a trap, out of which it has to climb about 2.0 eV in r²SCAN+rVV10, more than the barrier from that side. In r²SCAN+rVV10 the cell's moment is 2 μB at the upper landing and 0 at the top, so the barrier assumes that the spin changes freely on the way.", "r²SCAN+rVV10": 2.91, "HSE06+rVV10": 2.63, "rev-vdW-DF2": 2.35, "RPBE": 2.51}, {"member": "monolayer GaSe", "note": "A trap lies on the path, out of which the atom has to climb about 2.4 eV in r²SCAN+rVV10, more than the barrier from above. On the way from below the atom meets a trap, out of which it has to climb about 1.8 eV in r²SCAN+rVV10, more than the barrier from that side. In r²SCAN+rVV10 the cell's moment is 2 μB at the upper landing and 0 at the top, so the barrier assumes that the spin changes freely on the way. The finer k-mesh moved r²SCAN+rVV10's binding energy from 2.87 to 3.21 eV, so it probably depends on the cell's size too. The finer k-mesh moved r²SCAN+rVV10's barrier from 2.15 to 2.42 eV, so it probably depends on the cell's size too.", "r²SCAN+rVV10": 2.42, "HSE06+rVV10": 2.14, "rev-vdW-DF2": 1.97, "RPBE": 2.17}, {"member": "monolayer InSe", "note": "A trap lies on the path, out of which the atom has to climb about 2.6 eV in r²SCAN+rVV10, more than the barrier from above. In r²SCAN+rVV10 the cell's moment is 2 μB at the upper landing and 0 at the top, so the barrier assumes that the spin changes freely on the way.", "r²SCAN+rVV10": 2.38, "HSE06+rVV10": 2.25, "rev-vdW-DF2": 1.75, "RPBE": 1.97}], "agreement": {"margin": 0.1, "all methods": {"on_each_member's_sign": {"agree": 16, "disagree": 0}, "on_each_pair's_order": {"agree": 111, "too_close_to_tell": 7}}, "rev-vdW-DF2 against r²SCAN+rVV10": {"on_each_member's_sign": {"agree": 16, "disagree": 0}, "on_each_pair's_order": {"agree": 113, "disagree": 0, "too_close_to_tell": 7}, "mean_difference": -0.199, "mean_absolute_difference_as_percent_of_the_mean_size": 4.8, "mean_absolute_difference_in_changes_between_members_as_percent_of_their_mean_size": 9.7}, "RPBE against r²SCAN+rVV10": {"on_each_member's_sign": {"agree": 16, "disagree": 0}, "on_each_pair's_order": {"agree": 112, "disagree": 0, "too_close_to_tell": 8}, "mean_difference": -0.119, "mean_absolute_difference_as_percent_of_the_mean_size": 3.3, "mean_absolute_difference_in_changes_between_members_as_percent_of_their_mean_size": 8.1}, "HSE06+rVV10 against r²SCAN+rVV10": {"on_each_member's_sign": {"agree": 14, "disagree": 0}, "on_each_pair's_order": {"agree": 87, "disagree": 0, "too_close_to_tell": 4}, "mean_difference": -0.106, "mean_absolute_difference_as_percent_of_the_mean_size": 3.7, "mean_absolute_difference_in_changes_between_members_as_percent_of_their_mean_size": 8.0}}}, {"quantity": "the atom's binding energy in the deepest minimum that was found at the opening with the sheet's atoms in their places, from the free atom (positive where it binds), in eV", "methods_and_checks": ["Plane-wave PAW DFT in our DFT code, on a neutral, free-standing sheet. r²SCAN+rVV10 (in TaS₂ and NbS₂, rev-vdW-DF2) relaxed the minima and paths, which the learned potential PET-MAD-S 1.6 proposed, and the other functionals are single points at its structures. The barriers are unchecked, as we found no measured one for a metal's passage through a known opening. Against related measurements, mostly on supported sheets or bulk crystals, r²SCAN+rVV10 missed two of our marks. Taking a top under the free atom's energy plus 0.3 eV as passable, it gave 4 of 5 reported outcomes (3 of them inferred with DFT's help), but not the only one that was blocked, Au at bilayer silica. For K on graphene it gave a binding 46% (0.46 eV) stronger, and a height just over 7% lower, than those on graphite, against marks of 25% and 7%. It met our marks on 6 bond lengths in graphene's holes (1.2% off on average; 4 are EXAFS fits of N-doped carbon powders) and on adatoms' sites and magnetism (5 of 6 right, but not Co's site). The search can miss a lower path or minimum. A second one, with other random starts and twice the effort, moved 5 of 58 random cases' barriers by over 0.1 eV: one down by 0.4 eV (53%), and four up by 8 to 14%. Another learned potential led DFT to a barrier over 0.1 eV lower in 2 of 27 (by 4 to 5%), and to such a deeper minimum in 1 of 28 (by 7% of its binding). Cells about twice as large moved 10 barriers by 0.05 eV on average (1.5% of their mean, but 45% of the smallest), and their binding energies by up to 7%, though the cases that depend most on the k-mesh weren't among them. In 4 cases VASP, on the same structures, differed by up to 0.02 eV in the barrier (at most 8%) and up to 0.13 eV in the binding energy (29% of that one)."], "members": [{"member": "monolayer 1H-MoSe₂", "r²SCAN+rVV10": 3.55, "HSE06+rVV10": 3.95, "rev-vdW-DF2": 3.4, "RPBE": 2.58}, {"member": "monolayer 1H-MoS₂", "r²SCAN+rVV10": 3.44, "HSE06+rVV10": 3.82, "rev-vdW-DF2": 3.33, "RPBE": 2.5}, {"member": "monolayer 1H-MoTe₂", "r²SCAN+rVV10": 3.88, "HSE06+rVV10": 4.32, "rev-vdW-DF2": 3.7, "RPBE": 2.9}, {"member": "monolayer 1H-NbS₂", "rev-vdW-DF2": 3.63, "r²SCAN+rVV10": 3.59, "RPBE": 2.91}, {"member": "monolayer 1H-TaS₂", "rev-vdW-DF2": 3.44, "r²SCAN+rVV10": 3.31, "RPBE": 2.75}, {"member": "monolayer 1H-WSe₂", "r²SCAN+rVV10": 3.22, "HSE06+rVV10": 3.55, "rev-vdW-DF2": 3.08, "RPBE": 2.24}, {"member": "monolayer 1H-WS₂", "r²SCAN+rVV10": 3.09, "HSE06+rVV10": 3.39, "rev-vdW-DF2": 2.99, "RPBE": 2.13}, {"member": "monolayer 1T-HfSe₂", "r²SCAN+rVV10": 2.94, "HSE06+rVV10": 3.08, "rev-vdW-DF2": 2.98, "RPBE": 2.34}, {"member": "monolayer 1T-HfS₂", "r²SCAN+rVV10": 2.97, "HSE06+rVV10": 3.1, "rev-vdW-DF2": 3.01, "RPBE": 2.36}, {"member": "monolayer 1T-PtSe₂", "note": "The finer k-mesh moved r²SCAN+rVV10's binding energy from 3.79 to 4.07 eV, so it probably depends on the cell's size too.", "r²SCAN+rVV10": 4.07, "HSE06+rVV10": 4.21, "rev-vdW-DF2": 3.83, "RPBE": 2.94}, {"member": "monolayer 1T-SnS₂", "note": "In r²SCAN+rVV10 a minimum away from the opening lies 0.06 eV deeper.", "r²SCAN+rVV10": 3.43, "HSE06+rVV10": 3.52, "rev-vdW-DF2": 3.51, "RPBE": 2.79}, {"member": "monolayer 1T-TiS₂", "r²SCAN+rVV10": 3.24, "HSE06+rVV10": 3.25, "rev-vdW-DF2": 3.25, "RPBE": 2.63}, {"member": "monolayer 1T-ZrS₂", "r²SCAN+rVV10": 3.03, "HSE06+rVV10": 3.09, "rev-vdW-DF2": 3.05, "RPBE": 2.38}, {"member": "monolayer GaS", "r²SCAN+rVV10": 2.6, "HSE06+rVV10": 2.6, "rev-vdW-DF2": 2.34, "RPBE": 1.62}, {"member": "monolayer GaSe", "note": "The finer k-mesh moved r²SCAN+rVV10's binding energy from 2.87 to 3.21 eV, so it probably depends on the cell's size too. The finer k-mesh moved r²SCAN+rVV10's barrier from 2.15 to 2.42 eV, so it probably depends on the cell's size too.", "r²SCAN+rVV10": 3.21, "HSE06+rVV10": 3.43, "rev-vdW-DF2": 2.66, "RPBE": 1.78}, {"member": "monolayer InSe", "r²SCAN+rVV10": 3.02, "HSE06+rVV10": 3.3, "rev-vdW-DF2": 2.6, "RPBE": 1.71}], "agreement": {"margin": 0.1, "all methods": {"on_each_member's_sign": {"agree": 16, "disagree": 0}, "on_each_pair's_order": {"agree": 78, "disagree": 21, "too_close_to_tell": 21}}, "rev-vdW-DF2 against r²SCAN+rVV10": {"on_each_member's_sign": {"agree": 16, "disagree": 0}, "on_each_pair's_order": {"agree": 86, "disagree": 6, "too_close_to_tell": 28}, "mean_difference": -0.112, "mean_absolute_difference_as_percent_of_the_mean_size": 4.8, "mean_absolute_difference_in_changes_between_members_as_percent_of_their_mean_size": 50.0}, "RPBE against r²SCAN+rVV10": {"on_each_member's_sign": {"agree": 16, "disagree": 0}, "on_each_pair's_order": {"agree": 83, "disagree": 12, "too_close_to_tell": 25}, "mean_difference": -0.877, "mean_absolute_difference_as_percent_of_the_mean_size": 26.7, "mean_absolute_difference_in_changes_between_members_as_percent_of_their_mean_size": 71.4}, "HSE06+rVV10 against r²SCAN+rVV10": {"on_each_member's_sign": {"agree": 14, "disagree": 0}, "on_each_pair's_order": {"agree": 73, "too_close_to_tell": 16}, "mean_difference": 0.209, "mean_absolute_difference_as_percent_of_the_mean_size": 6.4, "mean_absolute_difference_in_changes_between_members_as_percent_of_their_mean_size": 39.7}}}]}